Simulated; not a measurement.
{"formula": "Cd(N2H5)2(SO4)2", "space_group": "P-1", "property": "Seebeck coefficient against doping and temperature", "of": {"carriers": "holes"}, "method": {"name": "Boltzmann equation at a constant relaxation time, on HSE06's bands with spin–orbit coupling, as our own script fitted them to its levels and r²SCAN's", "program": "The DFT code and BoltzTraP2 26.3.1", "known_error": "In our only tests with gaps over 1 eV in r²SCAN, on three oxides and TiCoSb, whose gaps reach 2.2 eV, it fell short of all 14 measured coefficients, typically by a third."}, "notes": ["BoltzTraP2 interpolated the bands from 301 k-points that symmetry leaves distinct, and misses further points near the edges by about 1 meV.", "Each mass is that of one parabolic band with as many holes and the same conductivity or Seebeck coefficient.", "The values without an axis are for grains of all orientations side by side. In so low a symmetry the axes are the conductivity's principal ones, which are found anew at each doping and temperature.", "While one sign of carrier conducts, the coefficient depends on how the relaxation time changes with energy, and not on its length. The second set of values has scattering in proportion to the density of states, which in doped crystals missed measurements by more, nearly always falling short, and sometimes had the wrong sign.", "Doping only moves the Fermi level in the static crystal's bands, which is crude at 10²¹ per cm³. Phonon drag and polarons are left out, and whether the crystal can be so doped or so heated isn't calculated.", "The remaining notes are on the crystal's structure and ground state.", "The gap in r²SCAN+rVV10 is typically 20 to 30% too narrow, by our tests."], "caution": "Some of these results are doubtful; see the notes after them.", "structure": {"cell": {"a": 5.494, "b": 5.816, "c": 7.297, "alpha": 92.7, "beta": 103.32, "gamma": 99.73}, "sites": [["Cd", "1a", 0, 0, 0], ["N", "2i", 0.0792, 0.8178, 0.275], ["N", "2i", 0.2775, 0.6817, 0.2857], ["H", "2i", 0.08, 0.2954, 0.7113], ["H", "2i", 0.1368, 0.9282, 0.3962], ["H", "2i", 0.2332, 0.5628, 0.1694], ["H", "2i", 0.3029, 0.5975, 0.4096], ["H", "2i", 0.4439, 0.7973, 0.286], ["S", "2i", 0.3535, 0.731, 0.7774], ["O", "2i", 0.1523, 0.6935, 0.8852], ["O", "2i", 0.3091, 0.5236, 0.6391], ["O", "2i", 0.3346, 0.944, 0.6754], ["O", "2i", 0.3935, 0.2482, 0.0908]], "relaxed_in": "r²SCAN+rVV10", "starting_structure": "a measured one from the Crystallography Open Database"}, "values": {"net_doping_per_cm3": [1e+18, 1e+19, 1e+20, 1e+21], "seebeck_coefficient_microvolt_per_K": {"300 K": [664, 466, 272, 110], "600 K": [748, 550, 353, 162], "900 K": [787, 588, 390, 194]}, "seebeck_coefficient_with_scattering_by_density_of_states_microvolt_per_K": {"300 K": [603, 405, 212, 49], "600 K": [691, 493, 296, 113], "900 K": [740, 542, 344, 152]}, "seebeck_coefficient_by_axis_microvolt_per_K": {"best conducting": {"300 K": [665, 467, 273, 112], "600 K": [747, 549, 352, 160], "900 K": [780, 582, 383, 185]}, "second": {"300 K": [652, 454, 260, 102], "600 K": [742, 544, 347, 161], "900 K": [790, 592, 394, 201]}, "third": {"300 K": [691, 492, 296, 111], "600 K": [766, 568, 369, 175], "900 K": [817, 618, 420, 227]}}, "conductivity_over_relaxation_time_1e18_per_ohm_m_s": {"300 K": [0.01, 0.099, 0.98, 8.4], "600 K": [0.0075, 0.075, 0.74, 6.5], "900 K": [0.0056, 0.056, 0.55, 5.0]}, "conductivity_over_relaxation_time_by_axis_1e18_per_ohm_m_s": {"best conducting": {"300 K": [0.02, 0.2, 2.0, 17], "600 K": [0.015, 0.15, 1.5, 13], "900 K": [0.011, 0.11, 1.1, 9.9]}, "second": {"300 K": [0.0066, 0.066, 0.64, 5.1], "600 K": [0.0045, 0.045, 0.45, 3.9], "900 K": [0.0034, 0.034, 0.33, 3.0]}, "third": {"300 K": [0.0029, 0.029, 0.3, 2.8], "600 K": [0.0026, 0.026, 0.26, 2.3], "900 K": [0.0021, 0.021, 0.21, 2.0]}}, "fermi_level_below_the_valence_band_top_eV": {"300 K": [-0.14, -0.08, -0.01, 0.08], "600 K": [-0.34, -0.22, -0.1, 0.04], "900 K": [-0.56, -0.38, -0.2, -0.01]}, "conductivity_mass_in_electron_masses": {"300 K": [2.8, 2.8, 2.9, 3.4], "600 K": [3.8, 3.8, 3.8, 4.3], "900 K": [5.1, 5.1, 5.1, 5.7]}, "seebeck_mass_in_electron_masses": {"300 K": [3.8, 3.8, 3.8, 4.0], "600 K": [3.6, 3.6, 3.6, 3.4], "900 K": [3.2, 3.2, 3.2, 3.0]}, "highest_power_factor_over_relaxation_time_1e10_W_per_m_K2_s": {"300 K": 11, "600 K": 17, "900 K": 19}, "doping_at_that_power_factor_per_cm3": {"300 K": 6e+20, "600 K": 8e+20, "900 K": 1e+21}, "seebeck_coefficient_at_that_power_factor_microvolt_per_K": {"300 K": 137, "600 K": 180, "900 K": 194}, "gap_of_these_bands_eV": 6.39}, "ground_state": {"method": "r²SCAN+rVV10", "program": "dft", "energy_above_hull_meV_per_atom": 98, "magnetic_order": "none"}, "notes_on_the_results": {"notes": ["The bands are r²SCAN's, corrected by a fit to HSE06's own levels at 41 k-points. Near the edges the fit misses a point that is left out of it by about 2 meV, on average.", "The bands have a gap of 6.39 eV, against a gap of 5.19 eV in r²SCAN with spin–orbit coupling.", "Within 0.3 eV of their top, the valence bands have maxima at the zone-boundary point k = (0, 0.5, −0.5) (one valley) and at a point near k = (0, 0.28, 0.23) (2 valleys, 0.26 eV lower). Here k is in the reciprocal axes of the conventional cell. Valleys with a barrier of under 15 meV between them count as one.", "The highest power factor is sought among the dopings of 10¹⁷ to 10²¹ per cm³ that give the coefficient the carriers' own sign, and leave the Fermi level within 0.5 eV of the gap. At 900 K it is still rising at one of those limits.", "The remaining notes are on the crystal's structure and ground state.", "Learned potentials relaxed some other structures of this formula and put them higher, and DFT didn't calculate them, so one may still be lower."]}, "run_times": {"this_property": ["r²SCAN single point (25 atoms, 48 k-points): 13 s on 4 vCPUs (AMD EPYC).", "r²SCAN single point (25 atoms, 196 k-points): 12 s on 16 vCPUs (AMD EPYC).", "r²SCAN single point with band energies, 2 runs (25 atoms, 48 k-points): 7 s (bands at 14 k-points) and 13 s (bands at 185 k-points) on 16 vCPUs (AMD EPYC).", "r²SCAN+SOC single point with band energies, 6 runs (25 atoms, 48 k-points): from 11 s (bands at 20 k-points) to 56 s (bands at 102 k-points) on 16 vCPUs, summing to 3.1 min.", "Gaussian-process model of a hybrid's correction to the bands, 3 runs: 2 s each on 4 vCPUs (AMD EPYC), summing to 6 s.", "HSE06+SOC single point with band energies, 2 runs (25 atoms, 18 k-points, light settings): 2.0 min (bands at 13 k-points) and 2.2 min (bands at 18 k-points) on 16 vCPUs (Intel Xeon).", "BoltzTraP2, band interpolation and Boltzmann transport (25 atoms, 8 bands, 301 irreducible k-points): 6 s on 4 vCPUs (AMD EPYC).", "BoltzTraP2, band interpolation and search for valleys (25 atoms, 8 bands, 301 irreducible k-points): 4 s on 4 vCPUs (AMD EPYC).", "Together these used 2.1 vCPU-hours."]}}